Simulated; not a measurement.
{"formula": "Sc2Ni3Ge", "space_group": "R-3m", "property": "orbital make-up of the electronic states", "method": {"name": "r²SCAN, with Löwdin's projections of the states", "program": "our DFT code", "known_error": "In our tests on 61 crystals, our DFT code and VASP agreed within 0.05 eV on a centre and 1 point on a share nine times in ten, but another choice of orbitals often changes a share by 10 to 60% of itself, and typically moves a centre by 0.1 eV, or by 0.3 for an early metal's d and 0.7 for a metal's p."}, "notes": ["Our DFT code projects the states on free atoms' orbitals, made orthogonal by Löwdin's method, and our own script averages over energy, so counts and shares are approximate.", "A shell's centre is the mean energy of the middle 80% of its filled states, over all its element's atoms, and its marks are the means around their 10% and 90% points. Its count includes its share of the bonds, so a formally empty shell has one too.", "Energies are from the Fermi level, and states are counted down to −12 eV, or −17 for Sc 3d, Ge 4s and Ge 4p. A shell may have gaps between its marks, so its centre is a mean and needn't be a level. Weight in a distant band can pull a mark far out, and the centre too.", "Densities of states are of both spins, and are converged to about 5%, except beside narrow peaks and in dips. Those at the Fermi level are averaged over about 0.1 eV, so beside a steep edge they take in its tail.", "The rest of the states lies in shells that aren't named, such as most elements' outer s, or in no orbital, as between the atoms. Most metals' empty p shells aren't projected on, so their neighbours' counts and shares take in part of that weight.", "The d shell of Sc is wide enough to take in part of the neighbours' states, so its weight in the filled states and at the Fermi level can be too high."], "values": {"filled_shells": {"Sc 3d": {"electrons_per_atom": 1.9, "centre_eV": -2.21, "lower_mark_eV": -5.2, "upper_mark_eV": -0.3}, "Ni 3d": {"electrons_per_atom": 8.8, "centre_eV": -2.21, "lower_mark_eV": -3.6, "upper_mark_eV": -1.0}, "Ge 4s": {"electrons_per_atom": 1.4, "centre_eV": -9.74, "lower_mark_eV": -10.7, "upper_mark_eV": -4.2}, "Ge 4p": {"electrons_per_atom": 3.3, "centre_eV": -4.1, "lower_mark_eV": -6.1, "upper_mark_eV": -1.2}}, "states_at_the_fermi_level_per_eV_per_atom": 0.5, "mean_states_per_eV_per_atom_in_ranges_from_the_fermi_level": {"−1.5 to 0 eV": 1.06, "−0.3 to 0 eV": 0.53, "0 to 0.3 eV": 0.52, "0 to 1.5 eV": 0.87}, "shares_at_the_fermi_level_percent": {"Ni 3d": 37, "Sc 3d": 36, "Ge 4p": 9, "Ge 4s": 1, "the rest": 18}, "states_at_the_fermi_level_per_eV_per_atom_of_its_element": {"Sc 3d": 0.53, "Ni 3d": 0.37, "Ge 4s": 0.034, "Ge 4p": 0.26}}, "structure": {"cell": {"a": 4.979, "c": 11.789}, "sites": [["Sc", "6c", 0, 0, 0.3765], ["Ni", "9d", 0.5, 0, 0.5], ["Ge", "3a", 0, 0, 0]], "relaxed_in": "r²SCAN", "starting_structure": "a calculated one from the Alexandria database"}, "ground_state": {"method": "r²SCAN", "program": "our DFT code", "energy_above_hull_meV_per_atom": 41, "magnetic_order": "none"}, "notes_on_the_results": {"notes": ["Within 1.5 eV of the Fermi level the density of states, per eV and atom and averaged over about 0.1 eV, is highest (2.28) at −1.30 eV. Within 1.5 eV of the Fermi level it is lowest (0.36) at +1.40 eV.", "The remaining notes are on the crystal's structure and ground state.", "Another structure of this formula, one from Alexandria in space group P6_3/mmc, lies 33 meV per atom below the crystal."]}, "run_times": {"this_property": ["Our DFT code, r²SCAN single point with density of states (6 atoms, 9×9×9 k-mesh, 16×16×16 k-mesh for the density of states): 17 s on 16 vCPUs (Intel Xeon)."]}}